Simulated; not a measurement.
{"formula": "Ba12RhPd6", "space_group": "R-3", "property": "electric field gradients and quadrupole couplings", "method": {"name": "r²SCAN", "program": "our DFT code", "known_error": "In our tests on 74 crystals, 83 quadrupole couplings of various elements lay typically 10% from the measured ones, and within 25% four times in five, though small ones can be far off."}, "notes": ["The gradients are for atoms at rest. Vzz is the tensor's principal value of largest size. A coupling is the size of eQVzz/h, for the isotope's tabulated quadrupole moment Q (Stone, IAEA, INDC(NDS)-0833, 2021). A site's number counts its element's sites in the structure's order.", "The gradient at Pd is what is left of large parts that cancel. In our repeats of gradients over 0.3 × 10²¹ V/m² that passed our other checks, our DFT code's and VASP's sizes differed by over a quarter at 3 of 36 sites of Pd and 12 of 55 of Pt."], "caution": "Some of these results are doubtful; see the notes after them.", "values": {"sites": {"Ba1": {"Vzz_1e21_V_per_m2": -3.53, "asymmetry": 0.79, "Vzz_axis": "towards a neighbouring Pd", "isotope": "137Ba", "quadrupole_coupling_size_MHz": 20.2, "highest_NQR_line_MHz": 11.1}, "Ba2": {"Vzz_1e21_V_per_m2": 3.9, "asymmetry": 0.13, "Vzz_axis": "at right angles to c", "isotope": "137Ba", "quadrupole_coupling_size_MHz": 22.3, "highest_NQR_line_MHz": 11.2}, "Rh": {"Vzz_1e21_V_per_m2": -3.49, "asymmetry": 0.0}, "Pd": {"Vzz_1e21_V_per_m2": 4.56, "asymmetry": 0.8, "isotope": "105Pd", "quadrupole_coupling_size_MHz": 72.8, "highest_NQR_line_MHz": 19.9}}}, "structure": {"cell": {"a": 14.086, "c": 13.28}, "sites": [["Ba", "18f", 0.0231, 0.2157, 0.3937], ["Ba", "18f", 0.0367, 0.1978, 0.8816], ["Rh", "3a", 0, 0, 0], ["Pd", "18f", 0.0439, 0.264, 0.6463]], "relaxed_in": "r²SCAN", "starting_structure": "a calculated one from the Alexandria database"}, "ground_state": {"method": "r²SCAN", "program": "our DFT code", "energy_above_hull_meV_per_atom": 40, "magnetic_order": "none"}, "notes_on_the_results": {"notes": ["At Rh and Pd, a coarser mesh of k-points may change the gradient by up to a quarter, or by 0.04 × 10²¹ V/m² where it is small."]}, "run_times": {"this_property": ["Our DFT code, r²SCAN single point with electric field gradients, 2 runs (19 atoms): 40 s (275 k-points) and 48 s (128 k-points) on 16 vCPUs (Intel Xeon)."]}}